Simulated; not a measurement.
{"formula": "CdGaSbSe", "space_group": "R3m", "property": "point defect", "of": {"defect": "Si on Ga's site"}, "method": {"name": "HSE06 supercell at one k-point, with the atoms held where r²SCAN+rVV10 left them after a search in PBEsol, and corrected for its size", "program": "VASP 6.6.1, with our DFT code for the band gap and the permittivities, and pydefect 0.10.1 for the correction"}, "notes": ["Charges from +1 to −1 were calculated, in a supercell of 48 atoms whose images lie 11.4 Å apart. There, at one mean-value k-point, away from Γ, VASP relaxed twelve defect structures with PBEsol, and then, with r²SCAN+rVV10, the best at each charge that the defect held. A relaxation stops, often at its first step in the second functional, once it is predicted to gain under 4 meV more in the first or 8 meV in the second, and that gain is counted. One that runs out of steps may have up to 50 meV left. The size correction (after Kumagai and Oba) uses a static permittivity of 12.5 to 12.9 by axis.", "Only the nearest neighbours are listed, so longer bonds may be left out.", "A shallow level's depth isn't the hybrid's own, since the model takes its mass and permittivity from the study in r²SCAN.", "The remaining notes are on the crystal's structure and ground state.", "Without spin–orbit coupling, a narrow gap in r²SCAN+rVV10 of a compound of Sb, Te, Hg or Tl can be too wide as well as too narrow.", "With spin–orbit coupling a gap in r²SCAN+rVV10 is usually too narrow, so it needn't be nearer the real one than the gap without."], "caution": "Some of these results are doubtful; see the notes after them.", "values": {"host_band_gap_eV": 0.97, "stable_charges": [1, 0], "transition_levels": [{"charges": "+1/0", "above_valence_band_eV": 0.97, "below_conduction_band_eV": 0.0, "kind": "shallow donor"}]}, "structure": {"cell": {"a": 4.305, "c": 21.238}, "sites": [["Cd", "3a", 0, 0, 0], ["Ga", "3a", 0, 0, 0.4956], ["Sb", "3a", 0, 0, 0.8692], ["Se", "3a", 0, 0, 0.3799]], "relaxed_in": "r²SCAN+rVV10", "starting_structure": "a guess, made by putting other elements into a structure that a learned potential had relaxed, and scaling its cell"}, "ground_state": {"method": "r²SCAN+rVV10", "program": "our DFT code", "energy_above_hull_meV_per_atom": 13, "magnetic_order": "none"}, "notes_on_the_results": {"notes": ["VASP then ran HSE06 on two of the defect's structures and on the perfect cell, with the atoms held. Those are the states that were stable in r²SCAN or might become so, and the hybrid hasn't tested any other charge. The valence-band top is the perfect cell's highest level, moved by r²SCAN's step from its k-point to the true top, and the gap of 1.0 eV is HSE06's by our DFT code. These values leave out spin–orbit coupling, which narrows the ground state's gap by 0.20 eV.", "As the Fermi level rises through the gap, the defect's charge goes from +1 to 0. (+1/0) is shallow: no deeper state of its electron was found, and a hydrogen-like model with a calculated band mass of 0.088 free-electron masses binds it by under 0.01 eV. No negative state was found to be stable in the gap.", "Counting from the valence-band top, the study from r²SCAN+rVV10's energies, in the same gap, has (+1/0) shallow, under 0.01 eV from the conduction-band bottom by a hydrogen-like model.", "At a charge of +1, it has 1 Se at 2.34 Å and 3 Sb at 2.60 Å, where Ga had 1 Se at 2.46 Å and 3 Sb at 2.63 Å.", "In HSE06 some of the charge is in a band at a charge of 0, so that state is left out.", "These further numbers aren't settled. A state at a charge of 0 isn't counted, since some of the charge is in a band. If it is counted, then by HSE06's own states, at +1 and 0, (+1/0) lies 0.68 eV inside the conduction band. The energy of so spread an electron depends on the cell. At its one k-point, the perfect crystal's lowest empty level lies 0.98 eV above the conduction-band bottom, and the electron gains up to 0.10 eV by exchange with itself."], "on_the_method": {"known_error": "Twenty donors' levels were 0.13 eV from measured ones on average, but the eight deeper than 0.1 eV were 0.3 off and the worst 1.2."}}, "run_times": {"this_property": ["Our DFT code, r²SCAN single point, 2 runs (4 atoms): 6 s (108 k-points) and 8 s (392 k-points) on 4 vCPUs (AMD EPYC).", "Our DFT code, r²SCAN single point with band energies, 4 runs (4 atoms, 196 k-points): from 7 s (bands at 21 k-points) to 24 s (bands at 150 k-points) on 4 vCPUs (AMD EPYC), summing to 47 s.", "Our DFT code, HSE06 single point with band energies (4 atoms, 196 k-points, bands at 3 k-points): 65 s on 16 vCPUs (AMD EPYC).", "Our DFT code, r²SCAN single point with band energies (4 atoms, 196 k-points, bands at 4 k-points): 8 s on 4 vCPUs (AMD EPYC).", "Our DFT code, r²SCAN DFPT Γ-point phonons, permittivity and Born charges with their ground state (4 atoms, 392 k-points, further k-points of its own for the field's response): 49 s on 16 vCPUs (AMD EPYC).", "pydefect, finite-size charge corrections, 12 runs: 2 to 3 s each on 4 vCPUs, summing to 27 s.", "Its runs, timed or not, include those on the perfect crystal, and the semilocal search for the defect's structures."]}}